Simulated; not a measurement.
{"formula": "Mg3As2", "space_group": "Ia-3", "property": "refractive index and optical absorption", "method": {"name": "r²SCAN by independent particles, moved to HSE06's gap, without excitons, local fields, phonons or spin–orbit coupling", "program": "dft", "known_error": "In our tests on 54 crystals with direct gaps over 1.2 eV, it missed the refractive index measured below the gap by 3% on average, while Abbe numbers were about a quarter too high, and absorption near the edge was often only half the measured."}, "notes": ["The onsets share the error of HSE06's gap. In our tests on 150 semiconductors to which it gave 1 to 4 eV, HSE06 missed the measured gap by 0.3 eV on average, and was up to about 1 eV too narrow in ionic ones.", "The remaining notes are on the crystal's structure and ground state.", "The gap in r²SCAN is typically 20 to 30% too narrow, by our tests."], "caution": "Some of these results are doubtful; see the notes after them.", "values": {"refractive_index_at_long_wavelengths": 2.68, "electronic_permittivity": 7.17, "refractive_index_at_589_nm": 2.97, "abbe_number": null, "onset_of_direct_absorption_at_1_per_μm_eV": 2.45, "onset_above_band_gap_eV": 0.4, "onset_of_direct_absorption_at_10_per_μm_eV": 3.39, "direct_absorption_at_589_nm_per_μm": 0, "efficiency_of_an_ideal_solar_cell_0.5_μm_thick_by_direct_absorption_percent": 12.1}, "structure": {"cell": {"a": 12.362}, "sites": [["Mg", "48e", 0.105, 0.1357, 0.6295], ["As", "8a", 0, 0, 0], ["As", "24d", 0.2722, 0, 0.25]], "relaxed_in": "r²SCAN", "starting_structure": "a calculated one from the Materials Project"}, "ground_state": {"method": "r²SCAN", "program": "dft", "energy_above_hull_meV_per_atom": 0, "magnetic_order": "none"}, "notes_on_the_results": {"notes": ["Every transition is moved up by 0.19 eV, which makes the least direct gap 2.05 eV, as in HSE06. That is also its band gap.", "The transition across r²SCAN's least direct gap, at Γ, is forbidden or nearly so: its Kane energy 2|p|²/m is under 0.01 eV. The first transition at that point whose mean Kane energy is 1 eV or more lies 0.18 eV higher.", "Direct absorption that is under 1 per μm, but can still matter in a thick piece, begins at the least direct gap of 2.05 eV.", "Up to 9 eV, the mean ε₂, smoothed, has a peak of 19 at 4.5 eV.", "The index rises by 0.3042 from 656 to 486 nm, for an Abbe number of 6.5, which doesn't count, since the crystal absorbs at or near those wavelengths.", "Sunlight (AM1.5G) offers 13.5 mA/cm² above the band gap of 2.05 eV, of which a film 500 nm thick on a mirror, with no reflection at its front, absorbs 7.6. With only the radiative loss of a perfect absorber with that gap, a film's efficiency would be 12.1%.", "Spin–orbit coupling, which is left out, narrows the band gap by 0.09 eV, and may move the onsets by as much."]}, "run_times": {"this_property": ["HSE06 single point with band energies (40 atoms, 2×2×2 k-mesh, bands at 1 k-point): 47 s on 32 vCPUs (AMD EPYC).", "r²SCAN single point with independent-particle optics, 2 runs (40 atoms, 3×3×3 k-mesh): 21 s (1 k-point for the optics, 68 empty bands) and 5.7 min (173 empty bands) on 16 vCPUs (AMD EPYC).", "Together these used 2.0 vCPU-hours."]}}